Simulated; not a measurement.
{"formula": "LaIrSi3", "space_group": "I4mm", "property": "optical response and colour of a metal", "method": {"name": "r²SCAN", "program": "dft", "known_error": "In our tests on 21 metals, its reflectance near 633 nm missed the measured one by 4 percentage points in the median, but by 19 to 28 in copper, TiN and AuAl₂, and in an earlier test by 38 in VN."}, "notes": ["The spectrum is that of independent particles, without local fields or spin–orbit coupling. The free electrons' damping isn't calculated, but taken as 0.1 eV. The transitions between bands are smeared by 0.1 eV, and their lifetimes, which would smooth peaks and dips, are left out.", "A reflectance is a flat surface's at normal incidence, and the colour is that of its mirror reflection in daylight. They and ε are means over polarisations. The film is free-standing and has that mean ε, and the sunlight is AM1.5G. The sphere is far smaller than the wavelength, and a value for a range is a mean over photon energy.", "r²SCAN misplaces the f levels of La, so the transitions from or to them are unreliable.", "The lowest plasmon is taken as the first energy at which ε₁ rises through zero with an ε₂ under 2, or under 5 if that zero is sharp. The strongest peak of energy loss can lie far higher. Over 8 eV ε₁ often grazes zero, so the plasmon can be many eV wide, and another zero could have counted. Its energy hasn't been tested against measurement."], "structure": {"cell": {"a": 4.288, "c": 9.866}, "sites": [["La", "2a", 0, 0, 0], ["Ir", "2a", 0, 0, 0.3443], ["Si", "2a", 0, 0, 0.586], ["Si", "4b", 0, 0.5, 0.2367]], "relaxed_in": "r²SCAN", "starting_structure": "a measured one from the Crystallography Open Database"}, "values": {"unscreened_plasma_energy_of_free_electrons_eV": 4.07, "polarisation_of_plasmon_and_onset": "none, as they are those of the mean ε", "lowest_plasmon_eV": 16.12, "interband_onset_eV": null, "reflectance_percent": {"450 nm": 49, "550 nm": 50, "633 nm": 55, "650 nm": 56}, "permittivity_at_633_nm": {"ε1": -1.5, "ε2": 21}, "interband_ε2": {"0.5 eV": 25, "0.75 eV": 29, "1 eV": 29, "1.25 eV": 20, "1.5 eV": 34, "2 eV": 19, "3 eV": 17, "5 eV": 11}, "plasmonic_quality_−ε1/ε2_at_633_nm": 0.07, "colour_CIELAB": {"L*": 77, "a*": 3, "b*": 2, "C*": 3}, "sunlight_absorbed_by_an_opaque_piece_percent": 45, "daylight_through_a_10_nm_film_percent": 25, "width_of_hyperbolic_range_eV": 0.0, "absorption_of_a_small_sphere_in_water_um2_per_um3": {"400 to 700 nm": 13, "700 to 1350 nm": 4.7}, "mean_interband_ε2_from_800_to_2500_nm": 27}, "ground_state": {"method": "r²SCAN", "program": "dft", "energy_above_hull_meV_per_atom": 0, "magnetic_order": "none"}, "notes_on_the_results": {"notes": ["The mean ε₁ first rises through zero at 0.68 eV, but with an ε₂ of 32 that is too damped to count as a plasmon. The lowest zero that is sharp, or has little loss, is the plasmon at 16.12 eV.", "Up to 8 eV, the mean ε₂ of the transitions between bands has local peaks of 32 at 0.9 eV and 35 at 1.6 eV. It is already over 1 at 0.3 eV, the lowest energy that is looked at, so no onset is given. A clear window, in which it stays under 1 just above the plasmon, is looked for only where the plasmon lies under 5 eV.", "At 633 nm, by axis, ε is −6.2 + 25i across c and 7.9 + 13i along c. Depending on the polarisation, it reflects 62% across c and 40% along c, a contrast of 22 points.", "The absorption of a small sphere of it in water has no strong, clear peak between 0.5 and 5 eV, but rises to 50 μm² per μm³ by 5 eV. The sphere's plasmon needs ε₁ near −3.5 and a small ε₂.", "From 3.03 eV to 3.73 eV, ε₁ is negative for one polarisation and positive for another, and that is the widest of several such stretches. But to count as hyperbolic it has to be larger in size than ε₂ in both, and no such range is 0.05 eV wide. Within that stretch it comes nearest at 3.20 eV, where ε is −2.9 + 15i across c and 4.3 + 15i along c."]}, "run_times": {"this_property": ["r²SCAN single point with independent-particle optics (5 atoms, 600 k-points, 45 empty bands): 4.1 min on 4 vCPUs (Intel Xeon)."]}}